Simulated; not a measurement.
{"formula": "Ba2GaSnAs", "space_group": "P2_1/m", "property": "Seebeck coefficient against doping and temperature", "of": {"carriers": "electrons"}, "method": {"name": "Boltzmann equation at a constant relaxation time, on HSE06's bands with spin–orbit coupling, as our own script fitted them to its levels and r²SCAN's", "program": "The DFT code and BoltzTraP2 26.3.1", "known_error": "In our tests on five undoped semimetals at 300 K, it had the wrong sign in two, and missed the measured coefficients by 8 to 79 μV/K, while it gave another, Fe₂VAl, a false gap of about 1 eV. In later tests with the DFT code on ScAs and WSi₂, whose bands overlap by over 1 eV, it had the right signs, and missed their small coefficients by up to 7 μV/K. In our tests on 16 doped crystals with gaps under 1 eV in r²SCAN, it missed 66 measured coefficients by 20 μV/K in the median, and nine in ten by under 70. Our checks add no k-points between the lines that a note describes, so a value can occasionally be off by several times what they show, above all where many bands cross near an edge, as in a supercell."}, "notes": ["The undoped values hang on the gap, and the coefficient above all on the assumption that electrons and holes have the same relaxation time.", "Each mass is that of one parabolic band with as many electrons and the same conductivity or Seebeck coefficient. Those are of the electrons alone, and count the undoped crystal's own among them.", "The values without an axis are for grains of all orientations side by side. In so low a symmetry the axes are the conductivity's principal ones, which are found anew at each doping and temperature.", "While one sign of carrier conducts, the coefficient depends on how the relaxation time changes with energy, and not on its length. The second set of values has scattering in proportion to the density of states, which in doped crystals missed measurements by more, nearly always falling short, and sometimes had the wrong sign.", "The highest power factor is sought among the dopings of 10¹⁷ to 10²¹ per cm³ that give the coefficient the carriers' own sign, and leave the Fermi level within 0.5 eV of the gap.", "Doping only moves the Fermi level in the static crystal's bands, which is crude at 10²¹ per cm³. Phonon drag and polarons are left out, and whether the crystal can be so doped or so heated isn't calculated."], "caution": "Some of these results are doubtful; see the notes after them.", "structure": {"cell": {"a": 7.931, "b": 4.608, "c": 10.139, "beta": 107.24}, "sites": [["Ba", "2e", 0.1972, 0.25, 0.4019], ["Ba", "2e", 0.238, 0.25, 0.9672], ["Ga", "2e", 0.516, 0.25, 0.7381], ["Sn", "2e", 0.6724, 0.25, 0.3004], ["As", "2e", 0.8292, 0.25, 0.8263]], "relaxed_in": "r²SCAN+rVV10", "starting_structure": "a calculated one from the Alexandria database"}, "values": {"net_doping_per_cm3": [1e+18, 1e+19, 1e+20, 1e+21], "seebeck_coefficient_microvolt_per_K": {"300 K": [-416, -342, -159, -38], "600 K": [50, -148, -229, -71], "900 K": [42, 0, -209, -100]}, "seebeck_coefficient_with_scattering_by_density_of_states_microvolt_per_K": {"300 K": [33, -286, -121, -14], "600 K": [210, 169, -151, -43], "900 K": [150, 149, 8, -70]}, "seebeck_coefficient_by_axis_microvolt_per_K": {"best conducting": {"300 K": [-348, -346, -166, -50], "600 K": [125, -65, -240, -89], "900 K": [94, 58, -197, -119]}, "second": {"300 K": [-500, -337, -150, -15], "600 K": [-155, -301, -212, -36], "900 K": [-95, -150, -227, -59]}, "third": {"300 K": [-434, -343, -165, -38], "600 K": [-79, -199, -238, -65], "900 K": [-95, -105, -222, -90]}}, "conductivity_over_relaxation_time_1e18_per_ohm_m_s": {"300 K": [0.069, 0.58, 5.4, 39], "600 K": [0.92, 0.94, 4.8, 36], "900 K": [3.0, 2.9, 4.9, 33]}, "conductivity_over_relaxation_time_by_axis_1e18_per_ohm_m_s": {"best conducting": {"300 K": [0.1, 0.81, 7.7, 67], "600 K": [1.9, 1.7, 7.4, 65], "900 K": [6.6, 6.2, 8.4, 62]}, "second": {"300 K": [0.08, 0.73, 6.7, 34], "600 K": [0.55, 0.81, 5.3, 30], "900 K": [1.7, 1.8, 4.5, 26]}, "third": {"300 K": [0.023, 0.2, 1.8, 16], "600 K": [0.26, 0.31, 1.7, 14], "900 K": [0.86, 0.89, 1.7, 12]}}, "undoped_seebeck_coefficient_microvolt_per_K": {"300 K": 130, "600 K": 72, "900 K": 46}, "undoped_seebeck_coefficient_with_scattering_by_density_of_states_microvolt_per_K": {"300 K": 380, "600 K": 209, "900 K": 150}, "undoped_seebeck_coefficient_by_axis_microvolt_per_K": {"best conducting": {"300 K": 248, "600 K": 142, "900 K": 98}, "second": {"300 K": -204, "600 K": -122, "900 K": -88}, "third": {"300 K": -27, "600 K": -71, "900 K": -94}}, "undoped_conductivity_over_relaxation_time_1e18_per_ohm_m_s": {"300 K": 0.045, "600 K": 0.94, "900 K": 3.1}, "undoped_conductivity_over_relaxation_time_by_axis_1e18_per_ohm_m_s": {"best conducting": {"300 K": 0.095, "600 K": 2.0, "900 K": 6.7}, "second": {"300 K": 0.028, "600 K": 0.54, "900 K": 1.7}, "third": {"300 K": 0.013, "600 K": 0.26, "900 K": 0.85}}, "undoped_carriers_of_each_sign_per_cm3": {"300 K": 2.4e+17, "600 K": 5.9e+18, "900 K": 2.3e+19}, "fermi_level_above_the_conduction_band_bottom_eV": {"300 K": [-0.1, -0.04, 0.04, 0.21], "600 K": [-0.16, -0.12, -0.01, 0.2], "900 K": [-0.19, -0.17, -0.07, 0.18]}, "conductivity_mass_in_electron_masses": {"300 K": [0.48, 0.49, 0.52, 0.72], "600 K": [0.57, 0.57, 0.59, 0.78], "900 K": [0.66, 0.66, 0.68, 0.85]}, "seebeck_mass_in_electron_masses": {"300 K": [1.4, 1.4, 1.4, 1.3], "600 K": [1.4, 1.4, 1.4, 1.2], "900 K": [1.3, 1.3, 1.3, 1.2]}, "highest_power_factor_over_relaxation_time_1e10_W_per_m_K2_s": {"300 K": 14, "600 K": 30, "900 K": 41}, "doping_at_that_power_factor_per_cm3": {"300 K": 1e+20, "600 K": 3e+20, "900 K": 4e+20}, "seebeck_coefficient_at_that_power_factor_microvolt_per_K": {"300 K": -149, "600 K": -160, "900 K": -158}, "gap_of_these_bands_eV": 0.22}, "ground_state": {"method": "r²SCAN+rVV10", "program": "dft", "energy_above_hull_meV_per_atom": 38, "magnetic_order": "none"}, "notes_on_the_results": {"notes": ["The bands are r²SCAN's, corrected by a fit to HSE06's own levels at 36 k-points. Near the edges the fit misses a point that is left out of it by about 3 meV, on average.", "The bands have a gap of 0.22 eV, against a gap of 0.04 eV in r²SCAN with spin–orbit coupling. HSE06 was made self-consistent on a thin k-mesh, which can widen a narrow gap by about 0.05 eV.", "Within 0.3 eV of their bottom, the conduction bands have minima at a point near k = (0.33, 0.45, −0.29) (4 valleys) and at a point near k = (0.35, 0.5, −0.4) (2 valleys, 0.04 eV higher). Here k is in the reciprocal axes of the conventional cell. Valleys with a barrier of under 15 meV between them count as one. Where two bands cross, the interpolation can make the crossing look like a valley.", "The sums count the calculated bands' states within 1.2 eV of the band edges, with BoltzTraP2's limit on the Fermi function's argument (fd._FD_XMAX) set to 60. For the second set, our script finds the mean squared velocity at each energy in bins of 0.005 meV, on up to eight randomly shifted k-meshes.", "BoltzTraP2 interpolated the bands from 1,175 k-points that symmetry leaves distinct, and misses further points near the edges by about 1 meV. The crystal's lattice planes lie up to 9.7 Å apart, so each k-point near a band edge was put on a line of 12 across the zone, at right angles to those planes. As a check, the sums were repeated with lines of half as many, and with a Fourier series that is smoother from one line to the next, and on a coarser mesh of the interpolated bands, each time with other random shifts. That changes the given tables of Seebeck coefficients and conductivities by 4% or less, with a coefficient's size taken as at least 86 μV/K and at most 500.", "If the real crystal has a gap, even HSE06 may leave it too narrow or closed, since the structure was relaxed without one, which can move the bonds that set it.", "The undoped crystal's own electrons and holes change the coefficient by 10 μV/K or more up to 10¹⁸ per cm³ at 300 K, up to 10¹⁹ at 600 K and up to 10²⁰ at 900 K, and the second set's often at heavier doping and lower temperature too. Those values, of which some even have their sign reversed, hang on the gap, and on giving electrons and holes the same relaxation time.", "The remaining notes are on the crystal's structure and ground state.", "The ground state's bands, in r²SCAN+rVV10, touch or overlap only slightly, and that functional can close a real gap."]}, "run_times": {"this_property": ["r²SCAN single point (10 atoms, 32 k-points): 11 s on 4 vCPUs (Intel Xeon).", "r²SCAN single point (10 atoms, 270 k-points): 15 s on 16 vCPUs (Intel Xeon).", "r²SCAN single point with band energies, 2 runs (10 atoms, 120 k-points): 10 s (bands at 20 k-points) and 14 s (bands at 209 k-points) on 16 vCPUs.", "r²SCAN single point with band energies (10 atoms, 120 k-points, bands at 15 k-points): 35 s on 4 vCPUs (Intel Xeon).", "r²SCAN+SOC single point with band energies, 10 runs (10 atoms, 144 k-points): from 13 s (bands at 6 k-points) to 77 s (bands at 87 k-points) on 16 vCPUs, summing to 6.8 min.", "Gaussian-process model of a hybrid's correction to the bands, 3 runs: 2 s each on 4 vCPUs (AMD EPYC), summing to 6 s.", "HSE06+SOC single point with band energies, 2 runs (10 atoms, 12 k-points, light settings): 1.9 min (bands at 12 k-points) and 2.7 min (bands at 18 k-points) on 16 vCPUs (Intel Xeon).", "r²SCAN+SOC single point with band energies, 6 runs (10 atoms, 144 k-points): from 59 s to 3.9 min (both of those: bands at 117 k-points) on 16 vCPUs (Intel Xeon), summing to 14 min.", "BoltzTraP2, band interpolation and Boltzmann transport, 4 runs (10 atoms, 9 bands): from 40 s to 93 s (both of those: 1,175 irreducible k-points) on 4 vCPUs (AMD EPYC), summing to 4.9 min.", "BoltzTraP2, band interpolation and search for valleys (10 atoms, 9 bands, 477 irreducible k-points): 22 s on 4 vCPUs (AMD EPYC).", "Together these used 7.3 vCPU-hours."]}}